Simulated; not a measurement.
{"formula": "Hf2CuGe", "space_group": "P2_1/m", "property": "vacancy", "of": {"defect": "Cu vacancy", "charge": 0}, "method": {"name": "r²SCAN supercell, relaxed in a fixed cell", "program": "dft", "known_error": "In 25 pure metals the vacancy's energy was 0.3 eV from the measured one on average and up to 1.1 eV off; no alloy or metallic compound was checked, and of magnetic compounds only two oxides, whose O vacancies were 0.3 and 0.9 eV too high."}, "notes": ["It is in a supercell of 64 atoms that repeats every 10.6 Å.", "In the compound the chemical potential of Cu is at most its element's, and wherever it is lower, the vacancy costs less by as much.", "The values leave out spin–orbit coupling."], "structure": {"cell": {"a": 5.327, "b": 3.736, "c": 7.577, "beta": 110.67}, "sites": [["Hf", "2e", 0.2042, 0.25, 0.4314], ["Hf", "2e", 0.2113, 0.25, 0.9221], ["Cu", "2e", 0.6535, 0.25, 0.2901], ["Ge", "2e", 0.6564, 0.25, 0.7899]], "relaxed_in": "r²SCAN", "starting_structure": "a calculated one from the Alexandria database"}, "values": {"formation_energy_with_its_atom_put_in_its_element_eV": 1.52, "the_same_with_no_atom_moved_eV": 1.63, "element_as": "fcc Cu (space group Fm-3m)", "change_of_net_moment_muB": 0.0}, "ground_state": {"method": "r²SCAN", "program": "dft", "energy_above_hull_meV_per_atom": 50, "magnetic_order": "none"}, "notes_on_the_results": {"notes": ["Relaxing moves the nearest atoms: 2 Ge by 0.02 Å inwards; 5 Hf by between 0.04 Å inwards and 0.07 Å outwards.", "A learned potential (PET-OMat) gave DFT its first guess, and found no other low minimum by pushing the atoms around this vacancy."]}, "run_times": {"this_property": ["The learned potential PET-OMat, relaxations of a supercell with a vacancy (63 atoms, 1 defect position): 28 s on 16 vCPUs (Intel Xeon).", "r²SCAN relaxation in a fixed cell, 2 runs (12 k-points): 38 s (64 atoms, 4 steps) and 48 s (63 atoms, 5 steps) on 16 vCPUs (AMD EPYC).", "r²SCAN single point, 5 runs: from 14 s (8 atoms, 1,176 k-points) to 5.7 min (63 atoms, 12 k-points, spin-polarised) on 16 vCPUs, summing to 16 min.", "r²SCAN single point (8 atoms, 96 k-points): 17 s on 4 vCPUs (Intel Xeon).", "Together these used 4.7 vCPU-hours.", "Its runs, timed or not, include those on the perfect crystal, but not any shared ones behind its element's energy."]}}